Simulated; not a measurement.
{"material": "amorphous SiO₂/largely crystalline HfO₂ with an oxide layer of 75% Sn and 25% Sc", "family": "dipole layers between amorphous silica and largely crystalline hafnia", "design": {"dopant": "Sc", "codopant": "Sn", "share": 75}, "added_cations_1e14_per_cm2": {"Sc": 1.81, "Sn": 5.44}, "method": "Learned potentials made this structure. NEP89 quenched the two films, and PET-MAD relaxed them, and then, with every mass set to 25 u, melted the middle of the stack at 5000 K, held it at 3200 K for 4.5 ps, cooled it to 1400 K in 9 ps and then to 100 K, and relaxed it. r²SCAN at 500 eV (PAW, Γ point, dipole correction) then relaxed it for up to 12 steps, towards 0.12 eV/Å. Atoms tagged 0 stayed where the potentials put them, and those tagged 2 moved as one body. The undoped stacks' and crystalline oxides' values were calculated beforehand in the DFT code, with the same PAW files. A threshold shift is the vacuum step of a blank, which is the same stack with a layer of HfO₂, less this stack's.", "check_against_measurements": "This method missed its check: for six elements, differences between mean shifts were 0.32 V off, where 0.25 was allowed and predicting no change gives 0.44. That supports a large change's direction, and not its size. The other quantities are unchecked. Measured with Sc alone, in other stacks: −0.05 V for a whole film of its oxide, with fixed charge taken out (Adachi et al., ECS Transactions 11(4), 157, 2007). No measured shift was compared for Sn.", "limits": "There is no silicon channel, gate metal or fixed charge, and the layer was put at the interface by hand. The potentials have no explicit long-range electrostatics. PET-MAD's energies favour large dipoles more than r²SCAN's do, so it probably exaggerates differences between layers. The slab's free faces can set its gap. The melt's height is fixed by an assumed volume for each oxide, which the added thickness mostly repeats.", "note": "This is one small glass. Its step scatters from glass to glass by 0.6 to 1.2 V, depending on the layer, so only the mean of many is a prediction. A state's shares are as the DFT code divides it among the atoms, and another division would give other shares.", "zero_of_the_shifts": "The blank only adds HfO₂ to HfO₂, which should shift nothing, yet its vacuum step lies 0.26 ± 0.05 V from that of the stack with no layer, for an unknown cause. So the zero of these shifts is unsure by about that much, and those from the blank were mostly more negative than the measured ones. This layer's mean shift is negative from the blank and positive from the stack with no layer, so the calculation doesn't show which way it moves a threshold.", "threshold_shift_of_all_cells_V": {"mean": -0.063, "standard_error": 0.071, "cells": 120, "mean_from_the_stack_with_no_layer": 0.221}, "r2SCAN": {"vacuum_step_hafnia_less_silica_eV": -0.496, "slab_gap_eV": 2.169, "highest_filled_state_shares": {"O": 0.96, "Si": 0.0, "Hf": 0.04, "Sc": 0.0, "Sn": 0.0}, "lowest_empty_state_shares": {"O": 0.58, "Si": 0.01, "Hf": 0.03, "Sc": 0.01, "Sn": 0.38}, "threshold_shift_V": -0.388, "largest_force_left_eV_per_angstrom": 0.045, "dopants": {"Sc": {"effective_coordination_number": 5.52, "oxygen_bond_angstrom": 2.11, "share_of_its_oxygens_on_Si": 0.0, "share_of_its_oxygens_on_Hf": 0.83}, "Sn": {"effective_coordination_number": 4.75, "oxygen_bond_angstrom": 2.006, "share_of_its_oxygens_on_Si": 0.14, "share_of_its_oxygens_on_Hf": 0.67}}, "Si_O_Si_bridges": 46, "oxygens_on_one_Si": 4, "O_O_bonds": 0}, "structure_from_the_learned_potentials": {"cell_angstrom": [10.5, 10.5, 29.0], "elements": "O Si O O O O Si O O O Si O O Si O O Si Si Si O O Si O O O Si Si O Si O O O Si O O Si Si O O Si O Si O Si O O O O Si Si O O Si O O Si O O Si O O O O O O O Si O O O Si O O O Hf O O O O O Hf O O Hf O O Hf O O O Hf O O O Hf O O O Hf O Hf O O O O O O O O O O O Hf O O Hf Hf Hf O O Hf O O Hf Hf Hf Hf Hf Hf Hf O O O Hf Hf Hf O O O O O O Hf O O Sc O O Sn O Sn Sn O O O O O Sn Sn O O O O Sc Sn O O", "tags": "01001000101100110111010010110011010010011000100000010010000101110110111111221222111211221221211221211122211212222211212222212122211111112111121211111111111111111111111", "positions_angstrom": [[7.891, 5.193, 6.285], [9.356, 1.579, 10.491], [6.822, 0.282, 8.015], [1.609, 0.13, 7.966], [1.933, 1.37, 10.231], [0.536, 1.276, 5.844], [8.693, 3.921, 6.949], [8.406, 7.182, 7.986], [3.263, 9.265, 11.644], [0.491, 7.145, 7.879], [8.349, 5.051, 9.868], [7.873, 1.784, 9.838], [2.058, 3.404, 5.335], [9.74, 7.282, 8.925], [9.554, 6.156, 10.06], [6.988, 8.843, 9.908], [4.563, 2.6, 8.224], [2.174, 8.101, 11.418], [3.621, 4.047, 10.657], [4.932, 4.79, 11.266], [5.439, 8.671, 7.718], [9.764, 9.116, 11.218], [3.94, 5.146, 5.197], [1.858, 6.798, 5.606], [2.811, 5.088, 9.718], [4.308, 0.776, 5.895], [5.744, 6.046, 10.63], [0.692, 8.64, 11.841], [6.03, 9.64, 8.869], [7.02, 7.79, 5.812], [5.882, 9.606, 12.146], [4.043, 1.124, 11.948], [7.302, 1.797, 8.281], [9.822, 8.715, 9.656], [4.41, 7.724, 5.451], [0.564, 7.515, 6.282], [6.931, 8.509, 11.502], [9.622, 7.086, 5.655], [4.414, 2.258, 5.146], [2.526, 1.74, 11.712], [9.543, 0.204, 11.359], [1.221, 1.483, 8.768], [6.127, 2.892, 8.322], [3.434, 6.524, 5.932], [0.958, 2.156, 15.627], [3.928, 3.719, 7.269], [5.436, 10.142, 5.538], [4.317, 1.161, 7.487], [8.194, 6.815, 6.406], [3.628, 3.622, 5.68], [8.135, 2.38, 6.997], [2.654, 7.0, 12.545], [0.884, 2.815, 6.264], [3.536, 6.479, 7.542], [10.156, 1.486, 9.09], [1.424, 10.497, 6.344], [8.848, 4.271, 8.51], [2.868, 0.084, 5.607], [5.616, 8.594, 6.102], [8.075, 4.47, 11.346], [0.703, 9.109, 6.025], [6.345, 7.023, 11.782], [2.716, 3.361, 11.804], [4.875, 10.291, 9.804], [10.112, 3.799, 6.176], [4.025, 2.792, 9.71], [3.26, 6.538, 9.143], [1.507, 2.741, 7.781], [4.67, 6.95, 9.823], [8.471, 8.514, 12.016], [4.549, 10.205, 11.385], [2.205, 7.568, 9.885], [3.244, 6.198, 19.925], [1.346, 8.746, 17.929], [10.068, 0.66, 22.324], [8.32, 10.044, 22.037], [2.923, 8.729, 20.098], [6.568, 9.722, 23.849], [8.319, 7.32, 21.845], [8.315, 2.07, 21.838], [10.133, 4.978, 18.505], [5.956, 3.646, 19.991], [8.837, 0.64, 19.488], [4.817, 8.574, 23.426], [8.66, 3.615, 19.006], [3.447, 0.93, 16.976], [1.316, 8.576, 23.43], [1.316, 4.797, 22.04], [3.184, 0.888, 20.101], [4.817, 10.044, 22.034], [8.316, 3.321, 23.424], [6.744, 8.815, 19.487], [8.318, 4.795, 22.038], [10.088, 6.078, 20.215], [1.28, 7.539, 19.743], [3.068, 2.029, 23.793], [3.072, 7.28, 23.802], [0.243, 4.725, 13.587], [6.567, 5.909, 22.328], [8.381, 6.209, 18.201], [0.187, 1.125, 14.243], [1.439, 7.318, 15.302], [4.815, 4.796, 22.038], [6.564, 7.281, 23.797], [6.566, 2.029, 23.791], [0.764, 3.346, 18.627], [5.823, 1.924, 14.986], [4.813, 7.321, 21.842], [1.085, 0.934, 18.098], [4.815, 2.07, 21.838], [10.063, 2.028, 23.796], [1.316, 10.045, 22.037], [3.066, 0.66, 22.322], [1.314, 7.323, 21.847], [10.457, 9.907, 15.117], [7.399, 10.344, 18.269], [8.318, 8.573, 23.428], [6.919, 4.771, 18.805], [3.066, 9.722, 23.85], [1.313, 2.072, 21.84], [4.816, 3.321, 23.423], [10.069, 9.72, 23.853], [10.064, 7.278, 23.806], [10.394, 8.54, 16.5], [10.066, 5.911, 22.331], [9.731, 1.907, 18.396], [1.315, 3.323, 23.426], [6.569, 0.658, 22.322], [3.066, 5.911, 22.33], [5.359, 7.821, 16.53], [4.31, 8.844, 18.062], [9.932, 2.658, 11.528], [5.884, 1.033, 18.869], [8.451, 7.664, 19.705], [4.788, 7.616, 19.736], [4.636, 2.268, 19.67], [6.566, 4.469, 23.851], [6.62, 6.312, 20.216], [10.14, 8.602, 20.049], [8.83, 8.895, 17.715], [9.758, 4.418, 16.533], [10.066, 4.468, 23.854], [2.712, 10.107, 18.587], [3.065, 4.469, 23.853], [6.862, 5.626, 9.546], [3.236, 5.451, 17.864], [6.863, 4.165, 16.865], [6.324, 9.805, 16.56], [9.104, 3.868, 12.902], [4.245, 9.126, 15.035], [0.64, 5.384, 15.389], [4.921, 0.412, 15.772], [4.038, 6.541, 15.716], [6.898, 7.236, 15.612], [3.592, 3.437, 18.317], [1.275, 6.164, 18.144], [7.795, 4.403, 14.372], [2.075, 2.576, 17.208], [3.105, 7.588, 14.351], [8.362, 1.475, 16.952], [1.603, 1.164, 12.891], [8.908, 2.102, 14.083], [2.229, 4.469, 16.299], [8.016, 5.748, 15.963], [7.556, 2.74, 15.568], [5.2, 6.347, 18.066], [9.674, 6.838, 15.746]]}, "structure_after_r2SCAN": {"cell_angstrom": [10.5, 10.5, 29.0], "elements": "O Si O O O O Si O O O Si O O Si O O Si Si Si O O Si O O O Si Si O Si O O O Si O O Si Si O O Si O Si O Si O O O O Si Si O O Si O O Si O O Si O O O O O O O Si O O O Si O O O Hf O O O O O Hf O O Hf O O Hf O O O Hf O O O Hf O O O Hf O Hf O O O O O O O O O O O Hf O O Hf Hf Hf O O Hf O O Hf Hf Hf Hf Hf Hf Hf O O O Hf Hf Hf O O O O O O Hf O O Sc O O Sn O Sn Sn O O O O O Sn Sn O O O O Sc Sn O O", "tags": "01001000101100110111010010110011010010011000100000010010000101110110111111221222111211221221211221211122211212222211212222212122211111112111121211111111111111111111111", "positions_angstrom": [[7.891, 5.193, 6.285], [9.328, 1.572, 10.514], [6.822, 0.282, 8.015], [1.609, 0.13, 7.966], [1.948, 1.367, 10.211], [0.536, 1.276, 5.844], [8.693, 3.921, 6.949], [8.406, 7.182, 7.986], [3.212, 9.256, 11.528], [0.491, 7.145, 7.879], [8.262, 5.102, 9.771], [7.864, 1.753, 9.838], [2.058, 3.404, 5.335], [9.74, 7.282, 8.925], [9.485, 6.169, 10.062], [6.981, 8.84, 9.908], [4.563, 2.6, 8.224], [2.131, 8.094, 11.285], [3.599, 4.041, 10.645], [4.928, 4.778, 11.208], [5.439, 8.671, 7.718], [9.73, 9.087, 11.218], [3.94, 5.146, 5.197], [1.858, 6.798, 5.606], [2.786, 5.087, 9.709], [4.308, 0.776, 5.895], [5.706, 6.056, 10.588], [0.674, 8.632, 11.79], [6.03, 9.64, 8.869], [7.02, 7.79, 5.812], [5.832, 9.563, 12.131], [4.027, 1.092, 11.957], [7.302, 1.797, 8.281], [9.791, 8.724, 9.646], [4.41, 7.724, 5.451], [0.564, 7.515, 6.282], [6.901, 8.488, 11.503], [9.622, 7.086, 5.655], [4.414, 2.258, 5.146], [2.514, 1.718, 11.709], [9.525, 0.186, 11.383], [1.221, 1.483, 8.768], [6.127, 2.892, 8.322], [3.434, 6.524, 5.932], [0.438, 2.339, 15.137], [3.928, 3.719, 7.269], [5.436, 10.142, 5.538], [4.317, 1.161, 7.487], [8.194, 6.815, 6.406], [3.628, 3.622, 5.68], [8.135, 2.38, 6.997], [2.582, 6.954, 12.362], [0.884, 2.815, 6.264], [3.536, 6.479, 7.542], [10.164, 1.524, 9.137], [1.424, 10.497, 6.344], [8.848, 4.271, 8.51], [2.868, 0.084, 5.607], [5.616, 8.594, 6.102], [7.922, 4.325, 11.112], [0.703, 9.109, 6.025], [6.363, 6.981, 11.742], [2.706, 3.343, 11.792], [4.882, 10.31, 9.791], [10.112, 3.799, 6.176], [4.015, 2.789, 9.7], [3.228, 6.533, 9.125], [1.507, 2.741, 7.781], [4.602, 6.984, 9.852], [8.442, 8.498, 12.017], [4.52, 10.183, 11.363], [2.144, 7.588, 9.756], [2.675, 6.376, 19.46], [0.768, 8.928, 17.509], [9.486, 0.826, 21.894], [7.739, 10.21, 21.607], [2.337, 8.903, 19.682], [5.987, 9.888, 23.419], [7.737, 7.486, 21.415], [7.734, 2.236, 21.408], [9.586, 5.148, 18.087], [5.378, 3.811, 19.571], [8.319, 0.789, 19.14], [4.236, 8.74, 22.996], [8.13, 3.796, 18.621], [2.874, 1.077, 16.534], [0.735, 8.742, 23.0], [0.735, 4.963, 21.61], [2.598, 1.07, 19.664], [4.235, 10.211, 21.605], [7.735, 3.487, 22.994], [6.174, 8.985, 19.078], [7.736, 4.961, 21.608], [9.536, 6.242, 19.779], [0.716, 7.702, 19.304], [2.487, 2.195, 23.364], [2.49, 7.446, 23.372], [-0.203, 5.058, 13.265], [5.986, 6.075, 21.899], [7.825, 6.375, 17.773], [-0.225, 1.263, 13.723], [0.862, 7.574, 14.869], [4.233, 4.963, 21.608], [5.982, 7.447, 23.367], [5.985, 2.195, 23.362], [0.232, 3.532, 18.191], [5.322, 2.072, 14.654], [4.232, 7.487, 21.412], [0.52, 1.111, 17.644], [4.233, 2.236, 21.408], [9.482, 2.194, 23.367], [0.735, 10.212, 21.607], [2.485, 0.826, 21.893], [0.732, 7.489, 21.418], [9.909, 10.111, 14.664], [6.863, 10.539, 17.911], [7.737, 8.739, 22.998], [6.381, 4.938, 18.433], [2.484, 9.888, 23.42], [0.732, 2.239, 21.41], [4.234, 3.487, 22.994], [9.487, 9.886, 23.423], [9.483, 7.444, 23.376], [9.815, 8.789, 16.092], [9.485, 6.077, 21.902], [9.194, 2.08, 18.06], [0.734, 3.49, 22.996], [5.987, 0.824, 21.892], [2.484, 6.078, 21.9], [4.903, 8.006, 16.224], [3.762, 9.054, 17.673], [9.841, 2.557, 11.696], [5.3, 1.2, 18.456], [7.881, 7.819, 19.294], [4.212, 7.811, 19.342], [4.055, 2.444, 19.247], [5.985, 4.636, 23.422], [6.081, 6.477, 19.817], [9.573, 8.749, 19.617], [8.247, 9.08, 17.308], [9.207, 4.59, 16.109], [9.485, 4.635, 23.424], [2.139, 10.284, 18.169], [2.484, 4.636, 23.424], [6.792, 5.711, 9.436], [2.732, 5.628, 17.417], [6.311, 4.336, 16.49], [5.824, 9.978, 16.186], [8.764, 3.96, 12.805], [3.774, 9.272, 14.685], [0.129, 5.643, 15.102], [4.399, 0.569, 15.411], [3.441, 6.738, 15.585], [6.29, 7.348, 15.122], [3.04, 3.584, 17.856], [0.716, 6.331, 17.652], [7.281, 4.545, 14.028], [1.507, 2.746, 16.75], [2.625, 7.742, 14.142], [7.805, 1.647, 16.651], [1.561, 1.108, 12.828], [8.406, 2.217, 13.845], [1.704, 4.64, 15.866], [7.472, 5.929, 15.574], [7.028, 2.897, 15.244], [4.73, 6.535, 17.719], [9.126, 7.055, 15.408]]}, "run_times": ["melt and quench of 2 cells with the learned potential PET-MAD, 64 runs (167 atoms): 2,119 to 5,516 s each on 4 vCPUs (AMD EPYC, Intel Xeon).", "r²SCAN relaxation, 127 runs (167 atoms): 116 to 1,240 s each on 16 vCPUs (AMD EPYC, Intel Xeon).", "HSE06 single point, 4 runs (167 atoms): 439 to 842 s each on 16 vCPUs (AMD EPYC, Intel Xeon)."]}